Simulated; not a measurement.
{"title": "Ligand swap with a co-reactant, on α-cristobalite SiO₂(101) with 4.9 single silanols per nm²: first TaF₅ monomer binds at O–H and loses F as HF; and in this step BH₃ monomer swaps H for the grafted group's F", "sort": "ligand swap with a co-reactant", "process": "Steps of this sort occur in a co-reactant's half-cycle of atomic layer deposition. These molecules and this surface are one of many combinations that were calculated for comparison, and need not be a working process.", "equation": "O–TaF₄* + BH₃ → O–TaHF₃* + BH₂F", "notation": "A star marks what is bound to the surface. The atoms before a grafted atom count the surface's hydrogens that its ligands have taken, and it may be bonded to more. BH₃ arrives as a monomer. Such compounds can form dimers or chains, and the energies leave out what it takes to part those.", "surface": "α-cristobalite SiO₂(101) with 4.9 single silanols per nm², carrying the product of O–H* + TaF₅ → O–TaF₄* + HF. Its Ta atom is bonded to one O and one OH of the face's own", "molecules": ["TaF₅, tantalum pentafluoride", "BH₃, borane"], "series": [{"series": "on α-cristobalite SiO₂(101) with 4.9 single silanols per nm²: first TaL₅ binds at O–H and loses L as HL; and in this step BH₃ monomer swaps H for the grafted group's L", "what_changes": "the ligand L", "here": "F"}, {"series": "on α-cristobalite SiO₂(101) with 4.9 single silanols per nm²: first TaF₅ monomer binds at O–H and loses F as HF; and in this step a molecule swaps H for the grafted group's F", "what_changes": "the molecule", "here": "BH₃ monomer"}], "method": {"slab": "The slab was cut from the bulk crystal, with two sheets of tetrahedra. Its lowest layers are held at the bulk's places, and their cut bonds are capped with H. Its top was annealed with the learned potential PET-MAD-S 1.6, and r²SCAN+rVV10 then chose among several forms. The cell has r²SCAN+rVV10's own lattice constants. For this record DFT relaxed all but the 40 held atoms of the slab's 116 (TaSi₃₂H₁₅O₆₄F₄), in a periodic cell of 12.86 by 12.86 Å at 99° (1.63 nm²) that is 27.5 Å high. Any DFT that went into making the slab beforehand, as for its lattice constants, was done in our DFT code, another plane-wave PAW code.", "dft": "Plane-wave PAW DFT in VASP 6.6.1, with a cutoff of 500 eV, the Γ point alone, Gaussian smearing of 0.01 eV and a dipole correction. Each gas is one molecule in a box, at the same cutoff. The PAW datasets are VASP's B_GW, F_GW_new, H_GW, O_GW_new, Si and Ta_sv_GW, whose projectors are applied in real space on slabs. Structures were converged on r²SCAN+rVV10's own forces, to 0.03 eV/Å unless a doubt says otherwise, by our optimiser, in which a learned potential only chooses the next point. Each energy is then a single point from a fresh start, with its total moment held at a whole number. Where a closed shell on a slab had orbitals that polarise easily, or a narrow gap, a start with opposed moments was tried too, and a triplet if that won, if the gap was narrow or, in r²SCAN+rVV10, if one atom had filled and empty levels close together. A molecule with a small gap was tried at other total moments. Other methods began from r²SCAN+rVV10's moments, and on a slab kept an open shell's total. The lowest state is given, and that search can miss a lower one. The values in HSE06-D3(BJ), rev-vdW-DF2 and RPBE are such single points on r²SCAN+rVV10's structures, and not those methods' own minima or saddles. RPBE has no dispersion term, so can put a state that dispersion binds, as it does a large adsorbed molecule, far too high. Short launches in RPBE start each run, seed its spins, and print the charges of r²SCAN+rVV10's orbitals, which they then hold still. Their energies and forces, of which VASP can warn, aren't used.", "search": "Paths were searched with the potential PET-MAD (PET-MAD-S 1.6, learned from r²SCAN without spin), with D3(BJ) added. From 4 choices of reacting atoms it relaxed 224 poses with the bonds half made, tried to climb from 32 of them to saddles, and drove the bonds from 20 other starts, and found 11 paths, repeats included. A second learned potential made 178 further searches for saddles and relaxed 200 poses of the adsorbed gas. 6 of the lowest paths were then tried in DFT. The record gives one that runs downhill from the gas if there is one, and otherwise the lowest, preferring those without side reactions. Each saddle has a negative curvature in DFT, and was followed down on both sides. A lower path, or another reaction altogether, may exist. Any barrier between the gas and the path's start wasn't searched for in DFT.", "zero_point_terms": "They are harmonic, from the vibrations of 12 atoms at and around the reacting bonds, with all the others held. Each is for r²SCAN+rVV10's own states, and needn't suit a method whose value is between others. DFT's are from central differences of 0.03 Å, which soften the turning of an X–H, so that a free H₂'s or HF's reads up to about 200i cm⁻¹. "}, "known_errors": ["This sort of step hasn't been checked against measurements. Where 17 of our saddles' energies from the gas were set against experiments, mostly for small molecules on silicon and metals, r²SCAN+rVV10 was off by 0.38 eV on average (70% of their mean size), and too low in 16. On the same structures the error was 0.30 eV (55%) in rev-vdW-DF2, 0.28 eV (51%) in RPBE. These checks, and any counts of repeated searches, are from calculations in our DFT code, another code. On our DFT code's structures for 81 cases, VASP's barriers and energies differed from that code's by a mean 0.016 eV in r²SCAN+rVV10 (1.4% of their mean size), by 0.009 eV or less in HSE06-D3(BJ) and RPBE (under 1%), and by 0.031 eV in rev-vdW-DF2 (3%). In the 38 quickest of 64 cases that were repeated whole, r²SCAN+rVV10's values differed by a median 0.013 eV (1%). But three of those searches ended with another path or site, and had values up to fourfold, or 1.5 eV, apart.", "In 97 random steps of this kind, searched with one potential, a second search with twice the tries found a path more than 0.1 eV lower, or one with no barrier, in 16, where barriers averaged 0.9 eV. Three slower ones hadn't ended, and neither search can find a mechanism that wasn't among its routes.", "In our DFT code, a finer k-mesh moved barriers and reaction energies by under 0.01 eV on average (under 1%), and by 0.17 eV at most.", "Energies are electronic ones, extrapolated to no smearing, with no zero-point, thermal or entropy terms and no spin–orbit coupling. They hold for this slab and coverage, and the slab's size wasn't varied for this case."], "doubts": ["Some of these results are doubtful; see the notes after them."], "reacting_bonds": {"site_and_mechanism": "through a ring of four atoms", "bonds_to_form": ["Ta112–H118", "B117–F113"], "bonds_to_break": ["H118–B117"], "bonds_free_to_break_or_stay": ["Ta112–F113"]}, "outcome": "One saddle was found on the path. The path's largest rise is from the adsorbed complex to the products apart.", "values": [{"quantity": "barrier", "definition": "The energy of the saddle less that of the adsorbed complex. The path itself starts 0.41 eV above the latter, and no barrier between those two was calculated.", "eV": {"r²SCAN+rVV10": 1.23, "HSE06-D3(BJ)": 1.23, "rev-vdW-DF2": 1.17, "RPBE": 1.13}, "agreement": "The slab's 3 methods with dispersion span 0.06 eV, or 5% of r²SCAN+rVV10's value.", "zero_point_term_to_add_eV": {"r²SCAN+rVV10": -0.08}}, {"quantity": "saddle's energy from the gas", "definition": "The energy of the saddle less that of the reactants apart. It's negative where the saddle lies below the gas's level.", "eV": {"r²SCAN+rVV10": 0.33, "HSE06-D3(BJ)": 0.23, "rev-vdW-DF2": 0.3, "RPBE": 0.65}, "agreement": "The slab's 3 methods with dispersion agree on the sign, and span 0.10 eV, or 30% of r²SCAN+rVV10's value. RPBE, without dispersion, has the same sign as r²SCAN+rVV10.", "zero_point_term_to_add_eV": {"r²SCAN+rVV10": 0.07}}, {"quantity": "reverse barrier", "definition": "The energy of the saddle less that of the path's end.", "eV": {"r²SCAN+rVV10": 0.08, "HSE06-D3(BJ)": 0.1, "rev-vdW-DF2": 0.09, "RPBE": 0.09}, "agreement": "The slab's 3 methods with dispersion span 0.02 eV.", "zero_point_term_to_add_eV": {"r²SCAN+rVV10": 0.02}}, {"quantity": "largest rise", "definition": "Each method's own largest rise from one state to a later one, between the reactants and the products, among the states that it calculated. In r²SCAN+rVV10 it's from the adsorbed complex to the products apart.", "eV": {"r²SCAN+rVV10": 1.46, "HSE06-D3(BJ)": 1.39, "rev-vdW-DF2": 1.32, "RPBE": 1.13}, "agreement": "The slab's 3 methods with dispersion span 0.14 eV, or 10% of r²SCAN+rVV10's value.", "zero_point_term_to_add_eV": {"r²SCAN+rVV10": -0.13}}, {"quantity": "adsorption energy", "definition": "The energy of the adsorbed complex less that of the reactants apart. It's negative where the gas binds, before it reacts. Only places near the reacting sites were searched.", "eV": {"r²SCAN+rVV10": -0.91, "HSE06-D3(BJ)": -1.0, "rev-vdW-DF2": -0.87, "RPBE": -0.48}, "agreement": "The slab's 3 methods with dispersion agree on the sign, and span 0.13 eV, or 14% of r²SCAN+rVV10's value. RPBE, without dispersion, has the same sign as r²SCAN+rVV10.", "zero_point_term_to_add_eV": {"r²SCAN+rVV10": 0.15}}, {"quantity": "reaction energy", "definition": "The energy of the products apart less that of the reactants apart. It's negative where the step releases energy. The surface after was relaxed from this path's end, and may not be in its lowest form.", "eV": {"r²SCAN+rVV10": 0.55, "HSE06-D3(BJ)": 0.39, "rev-vdW-DF2": 0.46, "RPBE": 0.4}, "agreement": "The slab's 3 methods with dispersion agree on the sign, and span 0.16 eV, or 29% of r²SCAN+rVV10's value. RPBE, without dispersion, has the same sign as r²SCAN+rVV10.", "zero_point_term_to_add_eV": {"r²SCAN+rVV10": 0.02}}, {"quantity": "reaction energy before anything leaves", "definition": "The energy of the path's end less that of the reactants apart.", "eV": {"r²SCAN+rVV10": 0.25, "HSE06-D3(BJ)": 0.13, "rev-vdW-DF2": 0.21, "RPBE": 0.55}, "agreement": "The slab's 3 methods with dispersion agree on the sign, and span 0.12 eV, or 48% of r²SCAN+rVV10's value. RPBE, without dispersion, has the same sign as r²SCAN+rVV10.", "zero_point_term_to_add_eV": {"r²SCAN+rVV10": 0.06}}, {"quantity": "desorption energy of what leaves", "definition": "The energy of the products apart less that of the path's end. It includes the surface's relaxation afterwards, and no barrier to it was searched for.", "eV": {"r²SCAN+rVV10": 0.3, "HSE06-D3(BJ)": 0.25, "rev-vdW-DF2": 0.25, "RPBE": -0.15}, "agreement": "The slab's 3 methods with dispersion agree on the sign, and span 0.05 eV, or 17% of r²SCAN+rVV10's value. RPBE, without dispersion, has the opposite sign to r²SCAN+rVV10.", "zero_point_term_to_add_eV": {"r²SCAN+rVV10": -0.04}}], "rate_constants": {"about": "log₁₀ of rates in s⁻¹ over one saddle at one site, by harmonic transition-state theory. Each takes its method's energies, and r²SCAN+rVV10's quantum vibrations of the atoms that the zero-point terms cover, with those under 50 cm⁻¹ raised to that. The spread is that of the methods with dispersion. It isn't the whole error, since tunnelling, other paths, anharmonic motion and the other atoms' entropy are left out. None is given where a barrier is too low for the theory, or from a molecule that the method binds by under 3kT. They haven't been checked against measurements, and aren't rates of growth or etching.", "tables": [{"of": "From the gas over the saddle. It's for a free site and an ideal gas at 1 Torr, and holds while adsorbed molecules mostly desorb again. None is given where they would mostly fill the site. The products lie above this saddle, so the whole step can be far slower.", "rates": [{"celsius": 100, "log10_per_second": {"r²SCAN+rVV10": -1.9, "HSE06-D3(BJ)": null, "rev-vdW-DF2": -1.6, "RPBE": -6.2}}, {"celsius": 200, "log10_per_second": {"r²SCAN+rVV10": -0.8, "HSE06-D3(BJ)": 0.2, "rev-vdW-DF2": -0.6, "RPBE": -4.2}, "spread_in_decades": 1.0}, {"celsius": 300, "log10_per_second": {"r²SCAN+rVV10": -0.1, "HSE06-D3(BJ)": 0.8, "rev-vdW-DF2": 0.2, "RPBE": -2.9}, "spread_in_decades": 0.9}, {"celsius": 400, "log10_per_second": {"r²SCAN+rVV10": 0.5, "HSE06-D3(BJ)": 1.2, "rev-vdW-DF2": 0.7, "RPBE": -1.9}, "spread_in_decades": 0.7}]}, {"of": "From the adsorbed complex over the saddle. The molecule can desorb instead, so this doesn't rank gases by how readily they react. The products lie above this saddle, so the whole step can be far slower. ", "rates": [{"celsius": 100, "log10_per_second": {"r²SCAN+rVV10": -1.8, "HSE06-D3(BJ)": -1.7, "rev-vdW-DF2": -0.9, "RPBE": -0.3}, "spread_in_decades": 0.9}, {"celsius": 200, "log10_per_second": {"r²SCAN+rVV10": 1.6, "HSE06-D3(BJ)": 1.7, "rev-vdW-DF2": 2.3, "RPBE": 2.8}, "spread_in_decades": 0.7}, {"celsius": 300, "log10_per_second": {"r²SCAN+rVV10": 3.8, "HSE06-D3(BJ)": 3.9, "rev-vdW-DF2": 4.4, "RPBE": 4.8}, "spread_in_decades": 0.6}, {"celsius": 400, "log10_per_second": {"r²SCAN+rVV10": 5.4, "HSE06-D3(BJ)": 5.4, "rev-vdW-DF2": 5.9, "RPBE": 6.2}, "spread_in_decades": 0.5}]}, {"of": "Backwards from the path's end over the saddle. The molecule can desorb instead, so this doesn't rank gases by how readily they react.", "rates": [{"celsius": 100, "log10_per_second": {"r²SCAN+rVV10": 10.6, "HSE06-D3(BJ)": 10.3, "rev-vdW-DF2": 10.4, "RPBE": null}, "spread_in_decades": 0.3}, {"celsius": 200, "log10_per_second": {"r²SCAN+rVV10": 10.8, "HSE06-D3(BJ)": 10.6, "rev-vdW-DF2": 10.6, "RPBE": null}, "spread_in_decades": 0.2}, {"celsius": 300, "log10_per_second": {"r²SCAN+rVV10": 10.9, "HSE06-D3(BJ)": 10.7, "rev-vdW-DF2": 10.8, "RPBE": null}, "spread_in_decades": 0.2}, {"celsius": 400, "log10_per_second": {"r²SCAN+rVV10": 11.0, "HSE06-D3(BJ)": 10.9, "rev-vdW-DF2": 10.9, "RPBE": null}, "spread_in_decades": 0.1}]}]}, "notes": ["A separate search over sites and conformers found no product of this equation alone that lies more than 0.05 eV below this path's.", "HSE06-D3(BJ)'s exact exchange is on VASP's coarser grid (PRECFOCK = Fast). "], "states": {"about": "All of these are r²SCAN+rVV10's, unless a key names another method. An atom's number is its place in the cell, and a bonded neighbour is any atom within about 1.3 times the sum of the covalent radii, which at a saddle can be a mere contact. Energies count from the surface before the step, with any arriving gas far away. An imaginary wavenumber is from DFT's curvature along a direction that the optimiser's model gave, so its size is roughly a lower limit. Stiff vibrations are the harmonic ones above 1300 cm⁻¹, of the atoms around the reacting bonds alone. A slab's gap and edges are those of the whole thin slab at its k-points, surface states and underside included, so they aren't the material's own. Where a molecule has no bound empty level, its LUMO is a state of its box. The dipole is the whole cell's, and is positive where its positive end is on top. Bader's charges are from VASP's smooth valence density, in basins that critic2 found, and in tests lay up to 0.23 e from those of our DFT code (about 6% of Si's, and 10% of H's). ", "in_order": [{"state": "the surface before the step", "is": "a minimum", "lengths_Å": {"Ta112–F113": 1.84}, "stiff_vibrations_per_cm": [3735], "bonded_neighbours_Å": {"Ta112": "F113 1.84, F116 1.89, F115 1.90, F114 1.91, O98 1.91, O104 2.29", "F113": "Ta112 1.84"}, "bader_charges_e": {"Ta112": 3.14, "F113": -0.6}, "gap_eV": {"r²SCAN+rVV10": 5.0, "HSE06-D3(BJ)": 6.3}, "band_edges_from_the_vacuum_eV": {"r²SCAN+rVV10": {"highest_filled": -8.42, "lowest_empty": -3.42}, "HSE06-D3(BJ)": {"highest_filled": -9.36, "lowest_empty": -3.06}}, "dipole_e_Å": -0.36}, {"state": "the arriving gas", "is": "a molecule of BH₃", "lengths_Å": {"H118–B117": 1.19}, "stiff_vibrations_per_cm": [2549, 2682, 2685], "bonded_neighbours_Å": {"B117": "H119 1.19, H120 1.19, H118 1.19", "H118": "B117 1.19"}, "bader_charges_e": {"B117": 1.86, "H118": -0.62}, "homo_lumo_gap_eV": {"r²SCAN+rVV10": 6.29, "HSE06-D3(BJ)": 7.18}}, {"state": "the adsorbed complex", "is": "a minimum off the path, the lowest that was found with the gas whole, which may lie at another site", "energy_eV": -0.91, "lengths_Å": {"H118–B117": 1.22, "B117–O105": 1.65, "H118–H103": 1.6}, "stiff_vibrations_per_cm": [2417, 2486, 2571, 3734], "bonded_neighbours_Å": {"H103": "O100 0.98", "O105": "H109 0.98, B117 1.65, Si82 1.66", "B117": "H119 1.20, H120 1.21, H118 1.22, O105 1.65", "H118": "B117 1.22"}, "bader_charges_e": {"H103": 0.69, "O105": -1.51, "B117": 1.87, "H118": -0.62, "sum over the atoms from the gas": 0.01}, "gap_eV": {"r²SCAN+rVV10": 4.17, "HSE06-D3(BJ)": 5.22}, "dipole_e_Å": -0.56, "other_bonds_since_the_reactants": "O105–B117 formed"}, {"state": "the path's start", "is": "a minimum", "energy_eV": -0.49, "lengths_Å": {"Ta112–H118": 1.95, "B117–F113": 1.53, "H118–B117": 1.29, "Ta112–F113": 2.06}}, {"state": "the saddle", "is": "a saddle", "energy_eV": 0.33, "lengths_Å": {"Ta112–H118": 1.78, "B117–F113": 1.34, "H118–B117": 1.85, "Ta112–F113": 3.4}, "angles_deg": {"B117–H118–Ta112": 133, "F113–Ta112–H118": 46, "H118–B117–F113": 103, "Ta112–F113–B117": 76}, "stiff_vibrations_per_cm": [1835, 2534, 2630, 3609], "bonded_neighbours_Å": {"Ta112": "H118 1.78, F116 1.88, F114 1.88, F115 1.89, O98 1.90, O104 2.37", "F113": "B117 1.34", "B117": "H120 1.20, H119 1.20, F113 1.34", "H118": "Ta112 1.78"}, "bader_charges_e": {"Ta112": 2.94, "F113": -0.84, "B117": 2.02, "H118": -0.4}, "gap_eV": {"r²SCAN+rVV10": 4.0, "HSE06-D3(BJ)": 5.24}, "dipole_e_Å": -0.4}, {"state": "the path's end", "is": "a minimum", "energy_eV": 0.25, "lengths_Å": {"Ta112–H118": 1.75, "B117–F113": 1.32, "H118–B117": 3.12, "Ta112–F113": 3.94}, "stiff_vibrations_per_cm": [1314, 1969, 2552, 2663, 3763], "bonded_neighbours_Å": {"Ta112": "H118 1.75, F116 1.89, F115 1.89, F114 1.90, O98 1.90, O104 2.39", "F113": "B117 1.32", "B117": "H120 1.19, H119 1.20, F113 1.32", "H118": "Ta112 1.75"}, "bader_charges_e": {"Ta112": 2.92, "F113": -0.83, "B117": 2.04, "H118": -0.39}, "gap_eV": {"r²SCAN+rVV10": 4.16, "HSE06-D3(BJ)": 5.4}, "dipole_e_Å": -0.27}, {"state": "the surface after the step", "is": "a minimum", "lengths_Å": {"Ta112–H118": 1.75}, "stiff_vibrations_per_cm": [1979, 3764], "bonded_neighbours_Å": {"Ta112": "H118 1.75, F116 1.88, F115 1.89, F114 1.90, O98 1.90, O104 2.39", "H118": "Ta112 1.75"}, "bader_charges_e": {"Ta112": 2.91, "H118": -0.38}, "gap_eV": {"r²SCAN+rVV10": 4.47, "HSE06-D3(BJ)": 5.81}, "band_edges_from_the_vacuum_eV": {"r²SCAN+rVV10": {"highest_filled": -8.36, "lowest_empty": -3.88}, "HSE06-D3(BJ)": {"highest_filled": -9.28, "lowest_empty": -3.46}}, "dipole_e_Å": -0.3}, {"state": "the leaving gas", "is": "a molecule of BH₂F", "lengths_Å": {"B117–F113": 1.32}, "stiff_vibrations_per_cm": [1333, 2552, 2653], "bonded_neighbours_Å": {"F113": "B117 1.32", "B117": "H119 1.20, H120 1.20, F113 1.32"}, "bader_charges_e": {"F113": -0.82, "B117": 2.08}, "homo_lumo_gap_eV": {"r²SCAN+rVV10": 6.33, "HSE06-D3(BJ)": 7.31}}]}, "structures": {"about": "Positions in Å of the reacting groups and the atoms that hold them, with the vacuum along +z. The slab is periodic in its plane, so two bonded atoms may be printed a cell apart. The minima and saddles are r²SCAN+rVV10's.", "the path's start": "O98 1.67 11.20 13.81; O104 4.64 11.43 14.15; Ta112 2.75 11.41 15.36; F113 1.29 10.37 16.37; F114 3.42 9.61 15.32; F115 3.12 13.25 15.01; F116 3.55 11.64 17.04; B117 0.48 11.64 16.62; H118 1.28 12.48 16.06; H119 -0.51 11.62 15.96; H120 0.49 11.90 17.78", "the saddle": "O98 1.65 11.21 13.78; O104 4.72 11.45 14.17; Ta112 2.68 11.30 15.38; F113 0.06 9.16 15.07; F114 3.23 9.50 15.26; F115 2.87 13.17 15.25; F116 3.45 11.37 17.08; B117 -0.40 10.14 15.87; H118 1.13 11.13 16.22; H119 -0.92 11.08 15.34; H120 -0.47 9.91 17.04", "the path's end": "O98 1.66 11.18 13.82; O104 4.75 11.70 14.22; Ta112 2.72 11.22 15.40; F113 -0.47 8.99 14.76; F114 3.22 9.41 15.09; F115 2.56 13.10 15.50; F116 4.05 11.25 16.73; B117 -1.27 9.89 15.31; H118 1.43 10.87 16.52; H119 -1.10 11.04 15.02; H120 -2.08 9.51 16.11"}, "notes_on_the_results": {"doubts": ["The path's start lies 0.41 eV above the adsorbed complex. No path up to it was converged, so a higher saddle may lie there. Or a much easier way may start from that complex."]}, "run_times": ["search for the lowest product with the learned potential PET-MAD and D3(BJ), 2 runs (118 to 120 atoms): 216 to 775 s each on 16 vCPUs (AMD EPYC).", "first guesses at the step's saddles with the learned potential PET-MAD and D3(BJ), 2 runs (118 to 120 atoms): 292 to 335 s each on 16 vCPUs (AMD EPYC, Intel Xeon).", "relaxations with a learned potential, and not DFT, 3 runs (116 to 120 atoms): 20 to 49 s each on one shared H100.", "checks of the proposed structures with the learned potential PET-MAD and D3(BJ), 3 runs (118 to 120 atoms): 32 to 377 s each on 8 vCPUs (AMD EPYC, Intel Xeon).", "r²SCAN+rVV10 relaxation in VASP, with the learned potential PET-MAD choosing the steps, 15 runs (112 to 120 atoms): 262 to 802 s each on 32 vCPUs (AMD EPYC, Intel Xeon).", "r²SCAN+rVV10 single point in VASP, after a rough start in RPBE, 18 runs (112 to 120 atoms): 275 to 1,096 s each on 32 vCPUs (AMD EPYC, Intel Xeon).", "r²SCAN+rVV10 relaxation of a molecule in VASP, with the learned potential PET-MAD choosing the steps, 3 runs (4 to 6 atoms): 72 to 268 s each on 8 vCPUs (AMD EPYC, Intel Xeon).", "r²SCAN+rVV10 single point of a molecule in VASP, after a rough start in RPBE, 3 runs (4 to 6 atoms): 95 to 239 s each on 8 vCPUs (AMD EPYC).", "search for the step's paths with the learned potential PET-MAD and D3(BJ) (120 atoms): 7,147 s on 16 vCPUs (AMD EPYC).", "searches for saddles and their ends with a learned potential, and not DFT, 3 runs (120 atoms): 17 to 633 s each on one shared H100.", "turning groups about their bonds, with no energies: 2 s on 4 vCPUs (AMD EPYC).", "r²SCAN+rVV10 search for saddles and their ends in VASP, with the learned potential PET-MAD choosing the steps (120 atoms): 11,698 s on 32 vCPUs (Intel Xeon).", "rev-vdW-DF2 single point of a molecule in VASP, after a rough start in RPBE, 2 runs (4 atoms): 36 to 42 s each on 8 vCPUs (AMD EPYC, Intel Xeon).", "RPBE single point of a molecule in VASP, after a rough start in RPBE, 2 runs (4 atoms): 16 to 21 s each on 8 vCPUs (AMD EPYC, Intel Xeon).", "HSE06-D3(BJ) single point of a molecule in VASP, after a rough start in RPBE, 2 runs (4 atoms): 21 to 35 s each on 8 vCPUs (AMD EPYC, Intel Xeon).", "rev-vdW-DF2 single point in VASP, after a rough start in RPBE, 5 runs (116 to 120 atoms): 309 to 685 s each on 16 vCPUs (AMD EPYC, Intel Xeon).", "RPBE single point in VASP, after a rough start in RPBE, 5 runs (116 to 120 atoms): 163 to 770 s each on 16 vCPUs (AMD EPYC, Intel Xeon).", "HSE06-D3(BJ) single point in VASP, after a rough start in RPBE, 5 runs (116 to 120 atoms): 537 to 3,141 s each on 32 vCPUs (AMD EPYC).", "r²SCAN+rVV10 force constants by finite differences in VASP, 5 runs (116 to 120 atoms): 4,271 to 12,403 s each on 32 vCPUs (AMD EPYC, Intel Xeon).", "r²SCAN+rVV10 force constants by finite differences in VASP, 2 runs (4 atoms): 562 to 596 s each on 8 vCPUs (AMD EPYC, Intel Xeon)."]}